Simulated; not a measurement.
{"material": "amorphous Ti₀.₆P₀.₄O₂.₂ on 4H-SiC", "family": "amorphous insulators on GaN and silicon carbide", "design": {"channel": "4H-SiC", "host": "Ti", "guest": "P", "share": 0.4, "nitrogen": 0}, "what": "band alignment of amorphous Ti₀.₆P₀.₄O₂.₂ on 4H-SiC(0001)", "method": "The line-up is the mean of 10 stacks in r²SCAN, and the insulator's edges are the median of 6 vibrating cells in dielectric-dependent PBE0. All were quenched with the learned potential PET-MAD. The channel's edges are HSE06's, with spin–orbit coupling. The code is our DFT code, but for the channel's lattice and spin–orbit shift and the permittivity, which are VASP's. The interfaces are abrupt, with no interlayer. A stack has a gap if r²SCAN gives it over 0.3 eV at its one k-point. The others are averaged in, and the barriers are unsound if they are the majority. The optical permittivity is from r²SCAN in VASP.", "check_against_measurements": {"summary": "Barriers for holes were compared with 18 photoemission values from three groups, mostly of simple oxides on GaN. A change of insulator within one group's values was 0.63 eV off, against 1.03 eV for predicting no change, but among the metal oxides alone it was hardly better than predicting no change. Barriers for electrons failed the same check (1.6 eV off, no better than no change), and oxynitrides, the interface's own dipole and the other properties are unchecked.", "properties": {"barrier for holes": {"bar": "missed, with an error in a change of 0.63 eV, where 0.5 was allowed and predicting no change gives 1.03", "least_change_taken_as_resolved": "0.65 eV"}}, "failed": {"barrier for electrons": "an error in a change of 1.63 eV, against a bar of 0.50 and 1.60 for predicting no change"}}, "known_limit": "Against 12 measured cases on GaN and SiC, ten of this method's conduction edges were within about 0.8 eV, as often high as low. MgO's was about 3 eV too low, and that of an oxide of Al and Ti 1.5 eV too high. So a change in the barrier for electrons between insulators was no better than predicting none.", "caveats": ["By our own rule, a cell is partly crystallised if its cations' strongest Bragg peak is over half a perfect crystal's. Glassy ones have 0.15 to 0.4 of it, and some lie between.", "The hybrid's gaps of these glasses can miss those of real films by about 2 eV either way. Silica's is 9.9 eV against a measured 8.9 (Afanas'ev and Stesmans, 2000), and MgO's barriers on GaN are 2.3 eV for holes and 0.1 for electrons, against a measured 1.2 and 2.8 (Supardan and colleagues, 2019)."], "percent_of_stacks_with_a_gap": 90.0, "channel_gap_ev": 3.137, "values": {"electron_barrier_ev": 0.804, "hole_barrier_ev": 1.979, "insulator_gap_ev": 5.92, "density_g_cm3": 2.464, "optical_permittivity": 3.133}, "standard_errors_of_sampling": {"electron_barrier_ev": 0.133, "hole_barrier_ev": 0.133, "insulator_gap_ev": 0.074, "density_g_cm3": 0.075, "optical_permittivity": 0.076}, "partly_crystallised_but_counted_with_the_rest": {"stacks": "0 of 10", "cells_of_the_glass": "0 of 6"}, "definitions": "The barrier for holes is the channel's valence edge less the insulator's, and that for electrons is the insulator's conduction edge less the channel's. By our own rule, the glass's valence edge passes over one filled level for every 20 anions, which in oxides usually puts it 0.2 to 0.7 eV under the highest, and with nitrogen can put it further. Its conduction edge passes over up to as many empty levels that are spread over fewer than ten atoms.", "run_times": ["r²SCAN and HSE06 on the channel's crystal in our DFT code (8 atoms): 8 s on 16 vCPUs (Intel Xeon).", "melt, quench and vibrations of the glass with PET-MAD, 6 runs (112 atoms): 2,794 to 4,199 s each on 4 vCPUs (AMD EPYC).", "r²SCAN relaxation of the glass in our DFT code, 6 runs (112 atoms): 216 to 617 s each on 16 vCPUs (AMD EPYC, Intel Xeon).", "levels of the glass in our DFT code, once with HSE06 and twice with dielectric-dependent PBE0, 6 runs (112 atoms): 343 to 1,052 s each on 16 vCPUs (AMD EPYC, Intel Xeon).", "melt and quench of the insulator on the channel with PET-MAD, 10 runs (276 atoms): 837 to 1,934 s each on 16 vCPUs (AMD EPYC, Intel Xeon).", "r²SCAN relaxation of the stack in our DFT code, 10 runs (372 atoms): 273 to 814 s each on 16 vCPUs (Intel Xeon)."]}